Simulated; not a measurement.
{"formula": "PrAuAl", "space_group": "Pnma", "property": "electric field gradients and quadrupole couplings", "method": {"name": "r²SCAN", "program": "our DFT code", "known_error": "These runs use's own PAW data, which differ from the ground state's."}, "notes": ["The gradients are for atoms at rest. Vzz is the tensor's principal value of largest size. A coupling is the size of eQVzz/h, for the isotope's tabulated quadrupole moment Q (Stone, IAEA, INDC(NDS)-0833, 2021).", "Spin–orbit coupling is left out, which can move the gradients at and beside Au. In our tests it moved some heavy elements' by next to nothing, and Bi's in Bi₂Se₃ by over half.", "In our tests on five metals of lanthanides with 4f in the core, each relaxed in both codes, our DFT code's and VASP's gradients at atoms other than the lanthanide and Pt differed by up to a quarter, and small ones and their asymmetries by more.", "Any hyperfine field from the 4f moments of Pr is left out.", "The remaining notes are on the crystal's structure and ground state.", "Pr is calculated as trivalent, with its 4f electrons held in the core, so their moment and levels are left out. Its PAW file is pslibrary's, regenerated with an added f projector that was set by agreement with VASP.", "The ground state's values with spin–orbit coupling are our DFT code's without it, plus the changes that VASP finds in r²SCAN, since our DFT code can't add it with our PAW files that hold 4f electrons in the core."], "caution": "Some of these results are doubtful; see the notes after them.", "values": {"sites": {"Pr": {"Vzz_1e21_V_per_m2": null}, "Au": {"Vzz_1e21_V_per_m2": -7.56, "asymmetry": 0.95, "Vzz_axis": "along b", "isotope": "197Au", "quadrupole_coupling_size_MHz": 100.0, "highest_NQR_line_MHz": 57.0}, "Al": {"Vzz_1e21_V_per_m2": 1.17, "asymmetry": 0.35, "isotope": "27Al", "quadrupole_coupling_size_MHz": 4.14, "highest_NQR_line_MHz": 1.21}}}, "structure": {"cell": {"a": 7.578, "b": 4.594, "c": 7.784}, "sites": [["Pr", "4c", 0.0106, 0.25, 0.1938], ["Au", "4c", 0.3012, 0.25, 0.9087], ["Al", "4c", 0.1728, 0.25, 0.5818]], "relaxed_in": "r²SCAN", "starting_structure": "a calculated one from the Materials Project"}, "ground_state": {"method": "r²SCAN", "program": "our DFT code", "energy_above_hull_meV_per_atom": 0, "magnetic_order_without_4f_moments": "none"}, "notes_on_the_results": {"notes": ["In 10²¹ V/m², Vzz comes out as +8.36 (asymmetry 0.35) at Pr. That isn't given as a value, since the 4f electrons are frozen as a round shell, which leaves out their own gradient.", "By Löwdin's projections in our DFT code, Au's d orbitals hold 9.53 electrons, and dxy + dx²−y² − (dxz + dyz)/2 − dz² is +0.01, with z along the axis of Vzz. These counts move charge from anions to cations, so they compare only between sites with like neighbours, and to about 0.03 electron. A positive imbalance makes Vzz more positive, but uneven p orbitals, which aren't counted, often outweigh it.", "The gradient at Au is less sure than the known error says. Those of linear gold(I) were 11 to 38% too small, and those of square-planar gold(III) up to 1.9 mm/s off, most of all where the measured one is near zero.", "At Al, a coarser mesh of k-points may change the gradient by up to a quarter, or by 0.04 × 10²¹ V/m² where it is small.", "Where the asymmetry is near 1, Vzz's sign and axis say little.", "The remaining notes are on the crystal's structure and ground state.", "Learned potentials relaxed some other structures of this formula and put them higher, and DFT didn't calculate them, so one may still be lower."]}, "run_times": {"this_property": ["Our DFT code, r²SCAN single point with electric field gradients (12 atoms, 686 k-points): 1.8 min on 4 vCPUs (Intel Xeon).", "Our DFT code, r²SCAN single point with electric field gradients on a coarser k-mesh as a check (12 atoms, 320 k-points): 55 s on 4 vCPUs (Intel Xeon).", "Our DFT code, r²SCAN single point (12 atoms, 320 k-points): 46 s on 4 vCPUs (AMD EPYC).", "Together these used 14 vCPU-minutes."]}}